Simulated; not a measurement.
{"formula": "HfNi5", "space_group": "F-43m", "property": "orbital make-up of the electronic states", "method": {"name": "r²SCAN, with Löwdin's projections of the states", "program": "our DFT code", "known_error": "In our tests on 61 crystals, our DFT code and VASP agreed within 0.05 eV on a centre and 1 point on a share nine times in ten, but another choice of orbitals often changes a share by 10 to 60% of itself, and typically moves a centre by 0.1 eV, or by 0.3 for an early metal's d and 0.7 for a metal's p."}, "notes": ["Our DFT code projects the states on free atoms' orbitals, made orthogonal by Löwdin's method, and our own script averages over energy, so counts and shares are approximate.", "A shell's centre is the mean energy of the middle 80% of its filled states, over all its element's atoms, and its marks are the means around their 10% and 90% points. Its count includes its share of the bonds, so a formally empty shell has one too.", "Energies are from the Fermi level, and states are counted down to −12 eV, or −17 for Hf 5d. A shell may have gaps between its marks, so its centre is a mean and needn't be a level. Weight in a distant band can pull a mark far out, and the centre too.", "Densities of states are of both spins, and are converged to about 5%, except beside narrow peaks and in dips. Those at the Fermi level are averaged over about 0.1 eV, so beside a steep edge they take in its tail.", "The rest of the states lies in shells that aren't named, such as most elements' outer s, or in no orbital, as between the atoms. Most metals' empty p shells aren't projected on, so their neighbours' counts and shares take in part of that weight.", "These states are calculated without spin–orbit coupling, which would split Hf 5d.", "The remaining notes are on the crystal's structure and ground state.", "r²SCAN can give a metal moments that are too large, or that the real one lacks, and can choose the wrong order."], "caution": "The crystal's structure or ground state is in some doubt; see the notes after the results.", "values": {"filled_shells": {"Hf 5d": {"electrons_per_atom": 3.3, "centre_eV": -2.87, "lower_mark_eV": -5.1, "upper_mark_eV": -0.7}, "Ni 3d": {"electrons_per_atom": 8.8, "centre_eV": -2.05, "lower_mark_eV": -3.9, "upper_mark_eV": -0.6}}, "states_at_the_fermi_level_per_eV_per_atom": 0.71, "mean_states_per_eV_per_atom_in_ranges_from_the_fermi_level": {"−1.5 to 0 eV": 2.07, "−0.3 to 0 eV": 1.0, "0 to 0.3 eV": 0.71, "0 to 1.5 eV": 0.57}, "shares_at_the_fermi_level_percent": {"Ni 3d": 85, "Hf 5d": 7, "the rest": 9}, "states_at_the_fermi_level_per_eV_per_atom_of_its_element": {"Hf 5d": 0.29, "Ni 3d": 0.72}}, "structure": {"cell": {"a": 6.618}, "sites": [["Hf", "4a", 0, 0, 0], ["Ni", "4c", 0.25, 0.25, 0.25], ["Ni", "16e", 0.6237, 0.6237, 0.6237]], "relaxed_in": "r²SCAN", "starting_structure": "a calculated one from the Materials Project"}, "ground_state": {"method": "r²SCAN", "program": "our DFT code", "energy_above_hull_meV_per_atom": 19, "magnetic_order": "ferromagnetic"}, "notes_on_the_results": {"notes": ["Within 1.5 eV of the Fermi level the density of states, per eV and atom and averaged over about 0.1 eV, is highest (3.24) at −0.95 eV. It stays above half of that from −1.63 to −0.53 eV. Within 1.5 eV of the Fermi level it is lowest (0.50) at +1.10 eV.", "The remaining notes are on the crystal's structure and ground state.", "Learned potentials relaxed some other structures of this formula and put them higher, and DFT didn't calculate them, so one may still be lower."]}, "run_times": {"this_property": ["Our DFT code, r²SCAN single point with density of states (6 atoms, 9×9×9 k-mesh, 17×17×17 k-mesh for the density of states, spin-polarised): 43 s on 4 vCPUs (AMD EPYC)."]}}